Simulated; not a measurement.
{"material": "bilayer Zr₅P₂Se₄", "family": "van der Waals bilayers", "design": {"layer": "Zr5P2Se4"}, "joint": "bilayer Zr₅P₂Se₄", "method": "Two layers in vacuum, at 0 K, with their atoms and lattice relaxed in r²SCAN+rVV10 (PAW, 500 eV, and 700 eV for the lattice). They are also pressed up to 1.2 Å closer and relaxed again, and the lower minimum is kept. Stiffnesses are those between the layers' centres of mass, with each plane of atoms free to move as a whole, and that for shear is the mean of two directions. The parted layers keep the joint's lattice. Where a crystal has two unlike gaps that alternate, only one is calculated. Band gaps are found on a k-mesh, where any spin–orbit shift is r²SCAN's, and any shift to HSE06 is interpolated from a mesh that may be coarser. Energies and forces have no spin–orbit coupling or dipole correction. No other stacking, magnetic order or charge-density wave is sought.", "check_against_measurements": {"summary": "Against the shear modes of few-layer graphene, hBN and 18 stacks of chalcogenides, measured by Raman scattering or pump and probe, the mean shear stiffness was 38% off in a change between two of them, and it met the check's bar only without Bi₂Te₃ (Zhao et al., 2014), which had been set aside beforehand. It was too low in every case, and by 26 to 62% in the tellurides, among them MnBi₂Te₄ (Bartram et al., 2022), the only magnet or ternary, and one crystal's softer direction was threefold off (Froehlicher et al., 2017). Against breathing modes the normal stiffness was too low in 17 of 20 crystals, and most of its error is from Bi₂Te₃ and MnBi₂Te₄, whose measurements others contradict. The gap was 0.15 Å wider on average than 26 bulk crystals' (Crystallography Open Database), or 0.08 Å without the four whose outermost atoms are pnictogens. The work of separation missed its bar, and at 0.19 J/m² off in a change did no better than predicting none.", "properties": {"shear stiffness": {"bar": "met", "least_change_taken_as_resolved": "40%"}, "normal stiffness": {"bar": "missed, with an error in a change of 76% on all 20 crystals, against a bar of 28%, and 104% for predicting no change", "least_change_taken_as_resolved": "80%"}, "gap between the layers": {"bar": "missed, with an error in a change of 0.33 Å, against a bar of 0.15, and 0.64 for predicting no change", "least_change_taken_as_resolved": "0.35 Å"}}, "failed": {"work of separation": "an error in a change of 0.19 J/m², against a bar of 0.10 and 0.19 for predicting no change"}}, "start": "The layers began as they lie in a library's structure of the crystal, which a learned potential had relaxed. The library doesn't list that structure as measured. Their gap began at 3.55 Å. Once relaxed, they were pressed 1.2 Å closer and relaxed again, which led to the same energy, within 0.002 J/m².", "spins": "The calculation has no spin polarisation.", "k_mesh": [17, 17], "values": {"normal_stiffness_GPa_per_nm": 55.2, "breathing_mode_per_cm": 16.1, "breathing_mode_share_of_rigid_motion": 0.98, "shear_stiffness_GPa_per_nm": 16.7, "shear_modes_per_cm": [8.9, 8.9], "gap_between_outermost_nuclei_angstrom": 3.015, "nearest_atoms": "Se–Se", "nearest_distance_angstrom": 3.69, "work_of_separation_J_per_m2": 0.384, "rigid_pull_angstrom_and_J_per_m2": [[-0.3595, 0.0675], [-0.1795, 0.014], [0.0005, 0.0], [0.1805, 0.0098], [0.3605, 0.0328], [0.5405, 0.0621], [0.7205, 0.0932], [0.9005, 0.1237], [1.0805, 0.152]], "one_layer_as_it_lies_in_the_joint": {"method": "r²SCAN+rVV10 without spin–orbit coupling", "band_gap_eV": 0}, "bilayer": {"method": "r²SCAN+rVV10 without spin–orbit coupling", "band_gap_eV": 0}}, "structure_before_relaxing": {"lattice_angstrom": [[3.7125, 0.0, 0.0], [-1.8563, 3.2151, 0.0], [0.0, 0.0, 51.84]], "symbols": ["Zr", "P", "Zr", "Se", "Zr", "Zr", "Se", "Se", "Zr", "P", "Se", "Zr", "P", "Zr", "Se", "Zr", "Zr", "Se", "Se", "Zr", "P", "Se"], "positions_angstrom": [[0.0, 0.0, 19.592], [1.856, 1.072, 20.997], [0.0, 0.0, 15.92], [0.0, 2.143, 17.682], [0.0, 2.143, 22.509], [0.0, 0.0, 12.249], [1.856, 1.072, 14.159], [0.0, 0.0, 24.145], [1.856, 1.072, 9.332], [0.0, 2.143, 10.844], [0.0, 0.0, 7.696], [1.856, 1.072, 39.591], [0.0, 2.143, 40.996], [1.856, 1.072, 35.92], [0.0, 0.0, 37.681], [0.0, 0.0, 42.508], [1.856, 1.072, 32.248], [0.0, 2.143, 34.158], [1.856, 1.072, 44.144], [0.0, 2.143, 29.331], [0.0, 0.0, 30.843], [1.856, 1.072, 27.695]], "layer": [0, 0, 0, 0, 0, 0, 0, 0, 0, 0, 0, 1, 1, 1, 1, 1, 1, 1, 1, 1, 1, 1]}, "structure": {"lattice_angstrom": [[3.6929, 0.0, 0.0], [-1.8465, 3.1982, 0.0], [0.0, 0.0, 51.84]], "symbols": ["Zr", "P", "Zr", "Se", "Zr", "Zr", "Se", "Se", "Zr", "P", "Se", "Zr", "P", "Zr", "Se", "Zr", "Zr", "Se", "Se", "Zr", "P", "Se"], "positions_angstrom": [[0.0, 0.0, 19.851], [1.846, 1.066, 21.267], [0.0, 0.0, 16.223], [0.0, 2.132, 17.967], [0.0, 2.132, 22.779], [0.0, 0.0, 12.595], [1.846, 1.066, 14.479], [0.0, 0.0, 24.412], [1.846, 1.066, 9.665], [0.0, 2.132, 11.179], [0.0, 0.0, 8.032], [1.846, 1.066, 39.245], [0.0, 2.132, 40.661], [1.846, 1.066, 35.617], [0.0, 0.0, 37.361], [0.0, 0.0, 42.174], [1.846, 1.066, 31.988], [0.0, 2.132, 33.872], [1.846, 1.066, 43.807], [0.0, 2.132, 29.06], [0.0, 0.0, 30.573], [1.846, 1.066, 27.427]], "layer": [0, 0, 0, 0, 0, 0, 0, 0, 0, 0, 0, 1, 1, 1, 1, 1, 1, 1, 1, 1, 1, 1]}, "run_times": ["r²SCAN+rVV10 relaxation of the lattice in the DFT code, 2 runs (22 atoms): 179 to 294 s each on 16 vCPUs (AMD EPYC).", "r²SCAN+rVV10 relaxation, 3 runs (11 to 22 atoms): 17 to 20 s each on 16 vCPUs (AMD EPYC).", "r²SCAN+rVV10 single points, 19 runs (22 atoms): 51 to 1,594 s each on 16 vCPUs (AMD EPYC, Intel Xeon).", "r²SCAN+rVV10 band edges, 2 runs (11 to 22 atoms): 9 to 14 s each on 16 vCPUs (AMD EPYC)."]}